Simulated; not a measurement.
{"material": "amorphous Ca₀.₇Al₀.₃O₁.₁₅ on 4H-SiC", "family": "amorphous insulators on GaN and silicon carbide", "design": {"channel": "4H-SiC", "host": "Ca", "guest": "Al", "share": 0.3, "nitrogen": 0}, "what": "one periodic stack of amorphous Ca₀.₇Al₀.₃O₁.₁₅ and 4H-SiC(0001), with two interfaces", "formula": "Al16Ca37C120H24O73Si120", "method": "Quenched from the melt with the learned potential PET-MAD, and partly relaxed in r²SCAN with the channel's inner planes held. The barriers use this stack's line-up, HSE06 edges for the channel, and dielectric-dependent PBE0 edges for the vibrating glass. The channel is two mirrored halves, whose backs are capped with hydrogen and face each other across a gap.", "check_against_measurements": {"summary": "Barriers for holes were compared with 18 photoemission values from three groups, mostly of simple oxides on GaN. A change of insulator within one group's values was 0.63 eV off, against 1.03 eV for predicting no change, but among the metal oxides alone it was hardly better than predicting no change. Barriers for electrons failed the same check (1.6 eV off, no better than no change), and oxynitrides, the interface's own dipole and the other properties are unchecked.", "properties": {"barrier for holes": {"bar": "missed, with an error in a change of 0.63 eV, where 0.5 was allowed and predicting no change gives 1.03", "least_change_taken_as_resolved": "0.65 eV"}}, "failed": {"barrier for electrons": "an error in a change of 1.63 eV, against a bar of 0.50 and 1.60 for predicting no change"}}, "known_limit": "Against 12 measured cases on GaN and SiC, ten of this method's conduction edges were within about 0.8 eV, as often high as low. MgO's was about 3 eV too low, and that of an oxide of Al and Ti 1.5 eV too high. So a change in the barrier for electrons between insulators was no better than predicting none.", "caveats": ["By our own rule, a cell is partly crystallised if its cations' strongest Bragg peak is over half a perfect crystal's. Glassy ones have 0.15 to 0.4 of it, and some lie between.", "The hybrid's gaps of these glasses can miss those of real films by about 2 eV either way. Silica's is 9.9 eV against a measured 8.9 (Afanas'ev and Stesmans, 2000), and MgO's barriers on GaN are 2.3 eV for holes and 0.1 for electrons, against a measured 1.2 and 2.8 (Supardan and colleagues, 2019)."], "quench_ps": 13.8, "partly_crystallised": false, "strongest_bragg_peak_of_the_cations": 0.226, "barriers_ev": {"electrons": -0.255, "holes": 2.814}, "r2scan_gap_at_one_k_point_ev": 1.723, "largest_force_left_ev_angstrom": 0.28, "structure_from_learned_potential": {"lattice_angstrom": [[9.228, 5.328, 0.0], [-9.228, 5.328, 0.0], [0.0, 0.0, 49.672]], "sites_fractional": [["Si", 0.9896, 0.4925, 0.5529], ["Si", 0.1686, 0.8333, 0.5534], ["Si", 0.9982, 0.9976, 0.5544], ["Si", 0.1749, 0.3379, 0.5537], ["Si", 0.3286, 0.6678, 0.5525], ["Si", 0.3334, 0.1653, 0.5438], ["Si", 0.5028, 0.5036, 0.552], ["Si", 0.6619, 0.8295, 0.5523], ["Si", 0.5092, 0.0028, 0.5528], ["Si", 0.666, 0.3371, 0.5512], ["Si", 0.84, 0.6737, 0.552], ["Si", 0.8416, 0.1634, 0.5542], ["C", 0.1606, 0.6643, 0.5398], ["C", 0.3376, 0.9992, 0.5397], ["C", 0.165, 0.1655, 0.5399], ["C", 0.3361, 0.5033, 0.5395], ["C", 0.4978, 0.8332, 0.539], ["C", 0.4985, 0.3345, 0.5381], ["C", 0.6691, 0.6672, 0.5391], ["C", 0.8334, 0.9964, 0.5399], ["C", 0.6741, 0.1707, 0.5402], ["C", 0.8311, 0.5022, 0.5386], ["C", 0.0063, 0.8387, 0.5395], ["C", 0.0043, 0.3318, 0.5403], ["Si", 0.1648, 0.6658, 0.5017], ["Si", 0.334, 0.9986, 0.5007], ["Si", 0.1649, 0.1663, 0.5008], ["Si", 0.3335, 0.5011, 0.5015], ["Si", 0.4998, 0.8332, 0.5014], ["Si", 0.5004, 0.3345, 0.5], ["Si", 0.6671, 0.667, 0.5013], ["Si", 0.8332, 0.9991, 0.5018], ["Si", 0.6692, 0.1673, 0.5018], ["Si", 0.8334, 0.5006, 0.5011], ["Si", 0.0007, 0.8341, 0.5016], ["Si", 0.0008, 0.3332, 0.502], ["C", 0.1667, 0.5, 0.4885], ["C", 0.3333, 0.8333, 0.4885], ["C", 0.1667, 1.0, 0.4885], ["C", 0.3333, 0.3333, 0.4885], ["C", 0.5, 0.6667, 0.4885], ["C", 0.5, 0.1667, 0.4885], ["C", 0.6667, 0.5, 0.4885], ["C", 0.8333, 0.8333, 0.4885], ["C", 0.6667, 1.0, 0.4885], ["C", 0.8333, 0.3333, 0.4885], ["C", 0.0, 0.6667, 0.4885], ["C", 0.0, 0.1667, 0.4885], ["Si", 0.1667, 0.5, 0.4503], ["Si", 0.3333, 0.8333, 0.4503], ["Si", 0.1667, 1.0, 0.4503], ["Si", 0.3333, 0.3333, 0.4503], ["Si", 0.5, 0.6667, 0.4503], ["Si", 0.5, 0.1667, 0.4503], ["Si", 0.6667, 0.5, 0.4503], ["Si", 0.8333, 0.8333, 0.4503], ["Si", 0.6667, 1.0, 0.4503], ["Si", 0.8333, 0.3333, 0.4503], ["Si", 0.0, 0.6667, 0.4503], ["Si", 0.0, 0.1667, 0.4503], ["C", 0.1667, 0.6667, 0.4376], ["C", 0.3333, 0.0, 0.4376], ["C", 0.1667, 0.1667, 0.4376], ["C", 0.3333, 0.5, 0.4376], ["C", 0.5, 0.8333, 0.4376], ["C", 0.5, 0.3333, 0.4376], ["C", 0.6667, 0.6667, 0.4376], ["C", 0.8333, 0.0, 0.4376], ["C", 0.6667, 0.1667, 0.4376], ["C", 0.8333, 0.5, 0.4376], ["C", 0.0, 0.8333, 0.4376], ["C", 0.0, 0.3333, 0.4376], ["Si", 0.1667, 0.6667, 0.3996], ["Si", 0.3333, 0.0, 0.3996], ["Si", 0.1667, 0.1667, 0.3996], ["Si", 0.3333, 0.5, 0.3996], ["Si", 0.5, 0.8333, 0.3996], ["Si", 0.5, 0.3333, 0.3996], ["Si", 0.6667, 0.6667, 0.3996], ["Si", 0.8333, 0.0, 0.3996], ["Si", 0.6667, 0.1667, 0.3996], ["Si", 0.8333, 0.5, 0.3996], ["Si", 0.0, 0.8333, 0.3996], ["Si", 0.0, 0.3333, 0.3996], ["C", 1.0, 0.5, 0.3871], ["C", 0.1667, 0.8333, 0.3871], ["C", 0.0, 0.0, 0.3871], ["C", 0.1667, 0.3333, 0.3871], ["C", 0.3333, 0.6667, 0.3871], ["C", 0.3333, 0.1667, 0.3871], ["C", 0.5, 0.5, 0.3871], ["C", 0.6667, 0.8333, 0.3871], ["C", 0.5, 1.0, 0.3871], ["C", 0.6667, 0.3333, 0.3871], ["C", 0.8333, 0.6667, 0.3871], ["C", 0.8333, 0.1667, 0.3871], ["Si", 1.0, 0.5, 0.3489], ["Si", 0.1667, 0.8333, 0.3489], ["Si", 0.0, 0.0, 0.3489], ["Si", 0.1667, 0.3333, 0.3489], ["Si", 0.3333, 0.6667, 0.3489], ["Si", 0.3333, 0.1667, 0.3489], ["Si", 0.5, 0.5, 0.3489], ["Si", 0.6667, 0.8333, 0.3489], ["Si", 0.5, 1.0, 0.3489], ["Si", 0.6667, 0.3333, 0.3489], ["Si", 0.8333, 0.6667, 0.3489], ["Si", 0.8333, 0.1667, 0.3489], ["C", 0.1667, 0.6667, 0.3362], ["C", 0.3333, 0.0, 0.3362], ["C", 0.1667, 0.1667, 0.3362], ["C", 0.3333, 0.5, 0.3362], ["C", 0.5, 0.8333, 0.3362], ["C", 0.5, 0.3333, 0.3362], ["C", 0.6667, 0.6667, 0.3362], ["C", 0.8333, 0.0, 0.3362], ["C", 0.6667, 0.1667, 0.3362], ["C", 0.8333, 0.5, 0.3362], ["C", 0.0, 0.8333, 0.3362], ["C", 0.0, 0.3333, 0.3362], ["H", 0.1667, 0.6667, 0.3147], ["H", 0.3333, 0.0, 0.3147], ["H", 0.1667, 0.1667, 0.3147], ["H", 0.3333, 0.5, 0.3147], ["H", 0.5, 0.8333, 0.3147], ["H", 0.5, 0.3333, 0.3147], ["H", 0.6667, 0.6667, 0.3147], ["H", 0.8333, 0.0, 0.3147], ["H", 0.6667, 0.1667, 0.3147], ["H", 0.8333, 0.5, 0.3147], ["H", 0.0, 0.8333, 0.3147], ["H", 0.0, 0.3333, 0.3147], ["Si", 0.0026, 0.5064, 0.001], ["Si", 0.1675, 0.8363, 0.9985], ["Si", 0.0021, 0.0045, 0.9993], ["Si", 0.1726, 0.3398, 0.9986], ["Si", 0.3358, 0.6682, 0.0025], ["Si", 0.3369, 0.1677, 0.9976], ["Si", 0.5005, 0.503, 0.9994], ["Si", 0.6673, 0.8328, 0.0006], ["Si", 0.501, 0.9985, 0.9989], ["Si", 0.6664, 0.3351, 0.0012], ["Si", 0.8293, 0.6677, 0.9997], ["Si", 0.8365, 0.1774, 0.9993], ["C", 0.1685, 0.6714, 0.0129], ["C", 0.3346, 0.0014, 0.0118], ["C", 0.1702, 0.1704, 0.0113], ["C", 0.3361, 0.5009, 0.0134], ["C", 0.5032, 0.8357, 0.0132], ["C", 0.4994, 0.3356, 0.0119], ["C", 0.666, 0.6668, 0.013], ["C", 0.834, 0.005, 0.0116], ["C", 0.6664, 0.1681, 0.0124], ["C", 0.8337, 0.5036, 0.0131], ["C", 0.9985, 0.8342, 0.0114], ["C", 0.005, 0.3392, 0.0123], ["Si", 0.1668, 0.6678, 0.0508], ["Si", 0.3335, 0.0004, 0.05], ["Si", 0.1677, 0.1675, 0.0499], ["Si", 0.3338, 0.4994, 0.051], ["Si", 0.5008, 0.8343, 0.0509], ["Si", 0.4991, 0.3334, 0.0503], ["Si", 0.6664, 0.6663, 0.0509], ["Si", 0.8335, 0.0012, 0.0502], ["Si", 0.6663, 0.1665, 0.0505], ["Si", 0.8334, 0.5009, 0.0509], ["Si", 0.9998, 0.8334, 0.0501], ["Si", 0.0012, 0.3342, 0.0505], ["C", 0.1667, 0.5, 0.0633], ["C", 0.3333, 0.8333, 0.0633], ["C", 0.1667, 1.0, 0.0633], ["C", 0.3333, 0.3333, 0.0633], ["C", 0.5, 0.6667, 0.0633], ["C", 0.5, 0.1667, 0.0633], ["C", 0.6667, 0.5, 0.0633], ["C", 0.8333, 0.8333, 0.0633], ["C", 0.6667, 1.0, 0.0633], ["C", 0.8333, 0.3333, 0.0633], ["C", 0.0, 0.6667, 0.0633], ["C", 0.0, 0.1667, 0.0633], ["Si", 0.1667, 0.5, 0.1014], ["Si", 0.3333, 0.8333, 0.1014], ["Si", 0.1667, 1.0, 0.1014], ["Si", 0.3333, 0.3333, 0.1014], ["Si", 0.5, 0.6667, 0.1014], ["Si", 0.5, 0.1667, 0.1014], ["Si", 0.6667, 0.5, 0.1014], ["Si", 0.8333, 0.8333, 0.1014], ["Si", 0.6667, 1.0, 0.1014], ["Si", 0.8333, 0.3333, 0.1014], ["Si", 0.0, 0.6667, 0.1014], ["Si", 0.0, 0.1667, 0.1014], ["C", 0.1667, 0.6667, 0.1141], ["C", 0.3333, 0.0, 0.1141], ["C", 0.1667, 0.1667, 0.1141], ["C", 0.3333, 0.5, 0.1141], ["C", 0.5, 0.8333, 0.1141], ["C", 0.5, 0.3333, 0.1141], ["C", 0.6667, 0.6667, 0.1141], ["C", 0.8333, 0.0, 0.1141], ["C", 0.6667, 0.1667, 0.1141], ["C", 0.8333, 0.5, 0.1141], ["C", 0.0, 0.8333, 0.1141], ["C", 0.0, 0.3333, 0.1141], ["Si", 0.1667, 0.6667, 0.1521], ["Si", 0.3333, 0.0, 0.1521], ["Si", 0.1667, 0.1667, 0.1521], ["Si", 0.3333, 0.5, 0.1521], ["Si", 0.5, 0.8333, 0.1521], ["Si", 0.5, 0.3333, 0.1521], ["Si", 0.6667, 0.6667, 0.1521], ["Si", 0.8333, 0.0, 0.1521], ["Si", 0.6667, 0.1667, 0.1521], ["Si", 0.8333, 0.5, 0.1521], ["Si", 0.0, 0.8333, 0.1521], ["Si", 0.0, 0.3333, 0.1521], ["C", 1.0, 0.5, 0.1646], ["C", 0.1667, 0.8333, 0.1646], ["C", 0.0, 0.0, 0.1646], ["C", 0.1667, 0.3333, 0.1646], ["C", 0.3333, 0.6667, 0.1646], ["C", 0.3333, 0.1667, 0.1646], ["C", 0.5, 0.5, 0.1646], ["C", 0.6667, 0.8333, 0.1646], ["C", 0.5, 1.0, 0.1646], ["C", 0.6667, 0.3333, 0.1646], ["C", 0.8333, 0.6667, 0.1646], ["C", 0.8333, 0.1667, 0.1646], ["Si", 1.0, 0.5, 0.2028], ["Si", 0.1667, 0.8333, 0.2028], ["Si", 0.0, 0.0, 0.2028], ["Si", 0.1667, 0.3333, 0.2028], ["Si", 0.3333, 0.6667, 0.2028], ["Si", 0.3333, 0.1667, 0.2028], ["Si", 0.5, 0.5, 0.2028], ["Si", 0.6667, 0.8333, 0.2028], ["Si", 0.5, 1.0, 0.2028], ["Si", 0.6667, 0.3333, 0.2028], ["Si", 0.8333, 0.6667, 0.2028], ["Si", 0.8333, 0.1667, 0.2028], ["C", 0.1667, 0.6667, 0.2155], ["C", 0.3333, 0.0, 0.2155], ["C", 0.1667, 0.1667, 0.2155], ["C", 0.3333, 0.5, 0.2155], ["C", 0.5, 0.8333, 0.2155], ["C", 0.5, 0.3333, 0.2155], ["C", 0.6667, 0.6667, 0.2155], ["C", 0.8333, 0.0, 0.2155], ["C", 0.6667, 0.1667, 0.2155], ["C", 0.8333, 0.5, 0.2155], ["C", 0.0, 0.8333, 0.2155], ["C", 0.0, 0.3333, 0.2155], ["H", 0.1667, 0.6667, 0.237], ["H", 0.3333, 0.0, 0.237], ["H", 0.1667, 0.1667, 0.237], ["H", 0.3333, 0.5, 0.237], ["H", 0.5, 0.8333, 0.237], ["H", 0.5, 0.3333, 0.237], ["H", 0.6667, 0.6667, 0.237], ["H", 0.8333, 0.0, 0.237], ["H", 0.6667, 0.1667, 0.237], ["H", 0.8333, 0.5, 0.237], ["H", 0.0, 0.8333, 0.237], ["H", 0.0, 0.3333, 0.237], ["O", 0.1512, 0.0566, 0.8083], ["Ca", 0.2621, 0.5462, 0.7565], ["O", 0.2608, 0.9064, 0.6763], ["O", 0.1431, 0.7645, 0.844], ["O", 0.6752, 0.3471, 0.9682], ["Ca", 0.7729, 0.5492, 0.8902], ["O", 0.5328, 0.4264, 0.8255], ["Al", 0.8279, 0.4975, 0.954], ["O", 0.6681, 0.8265, 0.7551], ["O", 0.0032, 0.0079, 0.9666], ["Ca", 0.4643, 0.6434, 0.6109], ["O", 0.8317, 0.4457, 0.9213], ["O", 0.9892, 0.5162, 0.968], ["O", 0.1924, 0.1008, 0.6994], ["Al", 0.5718, 0.6898, 0.7793], ["Al", 0.9036, 0.2586, 0.6605], ["Ca", 0.9065, 0.8982, 0.8108], ["O", 0.1924, 0.3661, 0.9657], ["O", 0.8896, 0.0909, 0.6536], ["Al", 0.4312, 0.3615, 0.8554], ["O", 0.8039, 0.0393, 0.7972], ["O", 0.4439, 0.9973, 0.8044], ["Ca", 0.6518, 0.6853, 0.8528], ["Ca", 0.7821, 0.9292, 0.6171], ["Ca", 0.5737, 0.9118, 0.8218], ["O", 0.5084, 0.497, 0.5846], ["Al", 0.6549, 0.681, 0.9441], ["Ca", 0.3649, 0.5541, 0.8877], ["Ca", 0.5784, 0.8931, 0.8984], ["O", 0.954, 0.076, 0.7462], ["Ca", 0.035, 0.8532, 0.6148], ["O", 0.8232, 0.0267, 0.9031], ["Ca", 0.3088, 0.7911, 0.9406], ["Ca", 0.9227, 0.3123, 0.7872], ["Al", 0.1933, 0.7308, 0.6649], ["O", 0.3135, 0.6664, 0.5849], ["O", 0.273, 0.3823, 0.8541], ["O", 0.5214, 0.0111, 0.5852], ["Ca", 0.8266, 0.0133, 0.9468], ["O", 0.6422, 0.343, 0.5832], ["O", 0.5093, 0.5377, 0.7583], ["O", 0.4949, 0.1733, 0.6282], ["O", 0.6425, 0.8147, 0.5845], ["O", 0.8499, 0.1477, 0.5871], ["Ca", 0.0681, 0.1996, 0.6195], ["O", 0.6883, 0.1005, 0.7513], ["Ca", 0.1517, 0.8792, 0.7181], ["Ca", 0.1966, 0.8659, 0.8008], ["Al", 0.571, 0.5561, 0.6583], ["O", 0.7029, 0.4394, 0.7832], ["Ca", 0.7101, 0.5358, 0.6097], ["O", 0.4613, 0.2053, 0.682], ["Ca", 0.1197, 0.5618, 0.6139], ["O", 0.1659, 0.8374, 0.9656], ["Al", 0.0583, 0.442, 0.7125], ["O", 0.399, 0.2402, 0.7616], ["O", 0.914, 0.2936, 0.6959], ["O", 0.0394, 0.6863, 0.6445], ["O", 0.8617, 0.6967, 0.5843], ["O", 0.7516, 0.27, 0.6528], ["O", 0.5009, 0.5207, 0.9654], ["O", 0.1601, 0.378, 0.7859], ["Al", 0.7137, 0.5413, 0.8121], ["Ca", 0.4231, 0.1926, 0.8084], ["O", 0.0859, 0.9891, 0.895], ["O", 0.0011, 0.0036, 0.5875], ["Ca", 0.3684, 0.9292, 0.6173], ["O", 0.8457, 0.1988, 0.9667], ["O", 0.8675, 0.8938, 0.8568], ["O", 0.674, 0.8172, 0.9676], ["O", 0.198, 0.3333, 0.586], ["Al", 0.7852, 0.0138, 0.7615], ["Ca", 0.1591, 0.0074, 0.9397], ["Ca", 0.4583, 0.9225, 0.7633], ["O", 0.2121, 0.7995, 0.7559], ["Ca", 0.6831, 0.6702, 0.7224], ["O", 0.4136, 0.9677, 0.9087], ["O", 0.9146, 0.717, 0.7161], ["O", 0.6705, 0.4639, 0.6564], ["Ca", 0.9382, 0.6187, 0.7573], ["O", 0.7864, 0.7531, 0.914], ["O", 0.1227, 0.6023, 0.6923], ["Al", 0.8944, 0.9154, 0.8923], ["O", 0.8096, 0.568, 0.844], ["O", 0.6811, 0.6943, 0.8064], ["O", 0.502, 0.9882, 0.9662], ["Ca", 0.1257, 0.1313, 0.8526], ["O", 0.9527, 0.4655, 0.5846], ["O", 0.4272, 0.7116, 0.7905], ["Ca", 0.2387, 0.5207, 0.8219], ["O", 0.1868, 0.848, 0.5862], ["Ca", 0.0026, 0.1267, 0.7027], ["Ca", 0.7235, 0.2651, 0.7229], ["Ca", 0.2676, 0.9485, 0.8736], ["O", 0.5021, 0.6681, 0.9257], ["O", 0.2, 0.0825, 0.6384], ["O", 0.348, 0.1658, 0.9647], ["Ca", 0.1634, 0.1856, 0.7709], ["O", 0.1994, 0.4018, 0.7149], ["O", 0.5132, 0.5659, 0.6906], ["O", 0.3166, 0.7097, 0.6445], ["Ca", 0.7073, 0.2147, 0.606], ["O", 0.5395, 0.4823, 0.8807], ["O", 0.6457, 0.4257, 0.7281], ["Ca", 0.5304, 0.1654, 0.9401], ["O", 0.5009, 0.7677, 0.8605], ["O", 0.8017, 0.6441, 0.9653], ["O", 0.9821, 0.4446, 0.7437], ["Ca", 0.3795, 0.2788, 0.6086], ["O", 0.2244, 0.5263, 0.9221], ["O", 0.3571, 0.1728, 0.8553], ["O", 0.6771, 0.7072, 0.6376], ["O", 0.9439, 0.7004, 0.8004], ["O", 0.3394, 0.6623, 0.9701], ["O", 0.0112, 0.4833, 0.8188], ["Al", 0.5888, 0.2713, 0.6563], ["Ca", 0.3956, 0.3286, 0.7118], ["Al", 0.344, 0.5327, 0.9487], ["O", 0.0685, 0.3821, 0.6452], ["Al", 0.5635, 0.403, 0.7599], ["O", 0.4076, 0.4496, 0.6402], ["Ca", 0.8863, 0.5765, 0.6794], ["Al", 0.9848, 0.6236, 0.8299], ["Ca", 0.2823, 0.5076, 0.6704], ["Ca", 0.0069, 0.3721, 0.9366], ["Al", 0.2777, 0.0785, 0.6701]]}, "structure_after_r2scan": {"lattice_angstrom": [[9.228, 5.328, 0.0], [-9.228, 5.328, 0.0], [0.0, 0.0, 49.672]], "sites_fractional": [["Si", 0.9912, 0.499, 0.5528], ["Si", 0.1682, 0.8329, 0.5523], ["Si", 0.9974, 0.9959, 0.5541], ["Si", 0.1706, 0.3388, 0.5536], ["Si", 0.3301, 0.6676, 0.5522], ["Si", 0.3318, 0.1642, 0.5434], ["Si", 0.5011, 0.4965, 0.5517], ["Si", 0.6589, 0.8291, 0.5523], ["Si", 0.5056, 0.0004, 0.551], ["Si", 0.6649, 0.3298, 0.5524], ["Si", 0.8342, 0.6733, 0.553], ["Si", 0.8411, 0.1651, 0.5534], ["C", 0.1625, 0.6646, 0.5395], ["C", 0.3351, 0.9987, 0.5386], ["C", 0.1639, 0.1663, 0.5405], ["C", 0.3355, 0.5015, 0.5397], ["C", 0.4966, 0.8316, 0.5384], ["C", 0.4999, 0.3304, 0.5382], ["C", 0.6657, 0.6659, 0.5394], ["C", 0.8323, 0.9957, 0.5401], ["C", 0.6727, 0.168, 0.5396], ["C", 0.8275, 0.501, 0.5397], ["C", 0.003, 0.8355, 0.5397], ["C", 0.0024, 0.3353, 0.5402], ["Si", 0.1652, 0.6657, 0.5015], ["Si", 0.3336, 0.9989, 0.5001], ["Si", 0.165, 0.1665, 0.5007], ["Si", 0.3336, 0.5011, 0.5016], ["Si", 0.4997, 0.8327, 0.501], ["Si", 0.501, 0.3336, 0.5], ["Si", 0.6665, 0.6669, 0.5015], ["Si", 0.8327, 0.9985, 0.5019], ["Si", 0.6691, 0.1672, 0.5015], ["Si", 0.8323, 0.5002, 0.5016], ["Si", 0.9997, 0.8331, 0.5016], ["Si", 0.0006, 0.3343, 0.5019], ["C", 0.1667, 0.5, 0.4885], ["C", 0.3333, 0.8333, 0.4885], ["C", 0.1667, 1.0, 0.4885], ["C", 0.3333, 0.3333, 0.4885], ["C", 0.5, 0.6667, 0.4885], ["C", 0.5, 0.1667, 0.4885], ["C", 0.6667, 0.5, 0.4885], ["C", 0.8333, 0.8333, 0.4885], ["C", 0.6667, 1.0, 0.4885], ["C", 0.8333, 0.3333, 0.4885], ["C", 0.0, 0.6667, 0.4885], ["C", 0.0, 0.1667, 0.4885], ["Si", 0.1667, 0.5, 0.4503], ["Si", 0.3333, 0.8333, 0.4503], ["Si", 0.1667, 1.0, 0.4503], ["Si", 0.3333, 0.3333, 0.4503], ["Si", 0.5, 0.6667, 0.4503], ["Si", 0.5, 0.1667, 0.4503], ["Si", 0.6667, 0.5, 0.4503], ["Si", 0.8333, 0.8333, 0.4503], ["Si", 0.6667, 1.0, 0.4503], ["Si", 0.8333, 0.3333, 0.4503], ["Si", 0.0, 0.6667, 0.4503], ["Si", 0.0, 0.1667, 0.4503], ["C", 0.1667, 0.6667, 0.4376], ["C", 0.3333, 0.0, 0.4376], ["C", 0.1667, 0.1667, 0.4376], ["C", 0.3333, 0.5, 0.4376], ["C", 0.5, 0.8333, 0.4376], ["C", 0.5, 0.3333, 0.4376], ["C", 0.6667, 0.6667, 0.4376], ["C", 0.8333, 0.0, 0.4376], ["C", 0.6667, 0.1667, 0.4376], ["C", 0.8333, 0.5, 0.4376], ["C", 0.0, 0.8333, 0.4376], ["C", 0.0, 0.3333, 0.4376], ["Si", 0.1667, 0.6667, 0.3996], ["Si", 0.3333, 0.0, 0.3996], ["Si", 0.1667, 0.1667, 0.3996], ["Si", 0.3333, 0.5, 0.3996], ["Si", 0.5, 0.8333, 0.3996], ["Si", 0.5, 0.3333, 0.3996], ["Si", 0.6667, 0.6667, 0.3996], ["Si", 0.8333, 0.0, 0.3996], ["Si", 0.6667, 0.1667, 0.3996], ["Si", 0.8333, 0.5, 0.3996], ["Si", 0.0, 0.8333, 0.3996], ["Si", 0.0, 0.3333, 0.3996], ["C", 1.0, 0.5, 0.3871], ["C", 0.1667, 0.8333, 0.3871], ["C", 0.0, 0.0, 0.3871], ["C", 0.1667, 0.3333, 0.3871], ["C", 0.3333, 0.6667, 0.3871], ["C", 0.3333, 0.1667, 0.3871], ["C", 0.5, 0.5, 0.3871], ["C", 0.6667, 0.8333, 0.3871], ["C", 0.5, 1.0, 0.3871], ["C", 0.6667, 0.3333, 0.3871], ["C", 0.8333, 0.6667, 0.3871], ["C", 0.8333, 0.1667, 0.3871], ["Si", 1.0, 0.5, 0.3489], ["Si", 0.1667, 0.8333, 0.3489], ["Si", 0.0, 0.0, 0.3489], ["Si", 0.1667, 0.3333, 0.3489], ["Si", 0.3333, 0.6667, 0.3489], ["Si", 0.3333, 0.1667, 0.3489], ["Si", 0.5, 0.5, 0.3489], ["Si", 0.6667, 0.8333, 0.3489], ["Si", 0.5, 1.0, 0.3489], ["Si", 0.6667, 0.3333, 0.3489], ["Si", 0.8333, 0.6667, 0.3489], ["Si", 0.8333, 0.1667, 0.3489], ["C", 0.1667, 0.6667, 0.3362], ["C", 0.3333, 0.0, 0.3362], ["C", 0.1667, 0.1667, 0.3362], ["C", 0.3333, 0.5, 0.3362], ["C", 0.5, 0.8333, 0.3362], ["C", 0.5, 0.3333, 0.3362], ["C", 0.6667, 0.6667, 0.3362], ["C", 0.8333, 0.0, 0.3362], ["C", 0.6667, 0.1667, 0.3362], ["C", 0.8333, 0.5, 0.3362], ["C", 0.0, 0.8333, 0.3362], ["C", 0.0, 0.3333, 0.3362], ["H", 0.1667, 0.6667, 0.3147], ["H", 0.3333, 0.0, 0.3147], ["H", 0.1667, 0.1667, 0.3147], ["H", 0.3333, 0.5, 0.3147], ["H", 0.5, 0.8333, 0.3147], ["H", 0.5, 0.3333, 0.3147], ["H", 0.6667, 0.6667, 0.3147], ["H", 0.8333, 0.0, 0.3147], ["H", 0.6667, 0.1667, 0.3147], ["H", 0.8333, 0.5, 0.3147], ["H", 0.0, 0.8333, 0.3147], ["H", 0.0, 0.3333, 0.3147], ["Si", 0.0009, 0.5036, 0.0011], ["Si", 0.1659, 0.8338, 0.9987], ["Si", 0.0003, 0.0016, 0.999], ["Si", 0.1711, 0.3367, 0.9988], ["Si", 0.3347, 0.665, 0.0023], ["Si", 0.3354, 0.1646, 0.9976], ["Si", 0.4989, 0.4993, 0.9999], ["Si", 0.6656, 0.8285, 0.0001], ["Si", 0.4994, 0.9953, 0.9991], ["Si", 0.6642, 0.3315, 0.0013], ["Si", 0.8279, 0.664, 0.9999], ["Si", 0.8344, 0.1735, 0.9992], ["C", 0.1676, 0.6687, 0.0127], ["C", 0.3334, 0.9989, 0.0119], ["C", 0.1687, 0.1675, 0.0111], ["C", 0.3345, 0.4983, 0.0135], ["C", 0.502, 0.8324, 0.013], ["C", 0.4979, 0.3325, 0.012], ["C", 0.665, 0.664, 0.013], ["C", 0.8321, 0.0015, 0.0113], ["C", 0.665, 0.1652, 0.0124], ["C", 0.8321, 0.5004, 0.0131], ["C", 0.997, 0.8318, 0.0113], ["C", 0.0032, 0.3364, 0.0121], ["Si", 0.1668, 0.6674, 0.0507], ["Si", 0.3333, 0.9999, 0.05], ["Si", 0.1674, 0.1669, 0.0498], ["Si", 0.3335, 0.499, 0.051], ["Si", 0.5008, 0.8337, 0.0508], ["Si", 0.4988, 0.3328, 0.0504], ["Si", 0.6662, 0.6659, 0.0509], ["Si", 0.8329, 0.0004, 0.0501], ["Si", 0.666, 0.1659, 0.0505], ["Si", 0.8331, 0.5003, 0.0509], ["Si", 0.9994, 0.8329, 0.0501], ["Si", 0.0009, 0.3337, 0.0504], ["C", 0.1667, 0.5, 0.0633], ["C", 0.3333, 0.8333, 0.0633], ["C", 0.1667, 1.0, 0.0633], ["C", 0.3333, 0.3333, 0.0633], ["C", 0.5, 0.6667, 0.0633], ["C", 0.5, 0.1667, 0.0633], ["C", 0.6667, 0.5, 0.0633], ["C", 0.8333, 0.8333, 0.0633], ["C", 0.6667, 1.0, 0.0633], ["C", 0.8333, 0.3333, 0.0633], ["C", 0.0, 0.6667, 0.0633], ["C", 0.0, 0.1667, 0.0633], ["Si", 0.1667, 0.5, 0.1014], ["Si", 0.3333, 0.8333, 0.1014], ["Si", 0.1667, 1.0, 0.1014], ["Si", 0.3333, 0.3333, 0.1014], ["Si", 0.5, 0.6667, 0.1014], ["Si", 0.5, 0.1667, 0.1014], ["Si", 0.6667, 0.5, 0.1014], ["Si", 0.8333, 0.8333, 0.1014], ["Si", 0.6667, 1.0, 0.1014], ["Si", 0.8333, 0.3333, 0.1014], ["Si", 0.0, 0.6667, 0.1014], ["Si", 0.0, 0.1667, 0.1014], ["C", 0.1667, 0.6667, 0.1141], ["C", 0.3333, 0.0, 0.1141], ["C", 0.1667, 0.1667, 0.1141], ["C", 0.3333, 0.5, 0.1141], ["C", 0.5, 0.8333, 0.1141], ["C", 0.5, 0.3333, 0.1141], ["C", 0.6667, 0.6667, 0.1141], ["C", 0.8333, 0.0, 0.1141], ["C", 0.6667, 0.1667, 0.1141], ["C", 0.8333, 0.5, 0.1141], ["C", 0.0, 0.8333, 0.1141], ["C", 0.0, 0.3333, 0.1141], ["Si", 0.1667, 0.6667, 0.1521], ["Si", 0.3333, 0.0, 0.1521], ["Si", 0.1667, 0.1667, 0.1521], ["Si", 0.3333, 0.5, 0.1521], ["Si", 0.5, 0.8333, 0.1521], ["Si", 0.5, 0.3333, 0.1521], ["Si", 0.6667, 0.6667, 0.1521], ["Si", 0.8333, 0.0, 0.1521], ["Si", 0.6667, 0.1667, 0.1521], ["Si", 0.8333, 0.5, 0.1521], ["Si", 0.0, 0.8333, 0.1521], ["Si", 0.0, 0.3333, 0.1521], ["C", 1.0, 0.5, 0.1646], ["C", 0.1667, 0.8333, 0.1646], ["C", 0.0, 0.0, 0.1646], ["C", 0.1667, 0.3333, 0.1646], ["C", 0.3333, 0.6667, 0.1646], ["C", 0.3333, 0.1667, 0.1646], ["C", 0.5, 0.5, 0.1646], ["C", 0.6667, 0.8333, 0.1646], ["C", 0.5, 1.0, 0.1646], ["C", 0.6667, 0.3333, 0.1646], ["C", 0.8333, 0.6667, 0.1646], ["C", 0.8333, 0.1667, 0.1646], ["Si", 1.0, 0.5, 0.2028], ["Si", 0.1667, 0.8333, 0.2028], ["Si", 0.0, 0.0, 0.2028], ["Si", 0.1667, 0.3333, 0.2028], ["Si", 0.3333, 0.6667, 0.2028], ["Si", 0.3333, 0.1667, 0.2028], ["Si", 0.5, 0.5, 0.2028], ["Si", 0.6667, 0.8333, 0.2028], ["Si", 0.5, 1.0, 0.2028], ["Si", 0.6667, 0.3333, 0.2028], ["Si", 0.8333, 0.6667, 0.2028], ["Si", 0.8333, 0.1667, 0.2028], ["C", 0.1667, 0.6667, 0.2155], ["C", 0.3333, 0.0, 0.2155], ["C", 0.1667, 0.1667, 0.2155], ["C", 0.3333, 0.5, 0.2155], ["C", 0.5, 0.8333, 0.2155], ["C", 0.5, 0.3333, 0.2155], ["C", 0.6667, 0.6667, 0.2155], ["C", 0.8333, 0.0, 0.2155], ["C", 0.6667, 0.1667, 0.2155], ["C", 0.8333, 0.5, 0.2155], ["C", 0.0, 0.8333, 0.2155], ["C", 0.0, 0.3333, 0.2155], ["H", 0.1667, 0.6667, 0.237], ["H", 0.3333, 0.0, 0.237], ["H", 0.1667, 0.1667, 0.237], ["H", 0.3333, 0.5, 0.237], ["H", 0.5, 0.8333, 0.237], ["H", 0.5, 0.3333, 0.237], ["H", 0.6667, 0.6667, 0.237], ["H", 0.8333, 0.0, 0.237], ["H", 0.6667, 0.1667, 0.237], ["H", 0.8333, 0.5, 0.237], ["H", 0.0, 0.8333, 0.237], ["H", 0.0, 0.3333, 0.237], ["O", 0.1287, 0.0146, 0.8063], ["Ca", 0.2151, 0.5194, 0.7577], ["O", 0.2082, 0.8557, 0.6745], ["O", 0.1149, 0.726, 0.8422], ["O", 0.6709, 0.3404, 0.9683], ["Ca", 0.7557, 0.5139, 0.8895], ["O", 0.4985, 0.3786, 0.8245], ["Al", 0.8233, 0.4893, 0.954], ["O", 0.62, 0.7804, 0.7547], ["O", 0.9998, 0.0044, 0.9662], ["Ca", 0.4681, 0.6153, 0.6083], ["O", 0.8232, 0.4276, 0.9218], ["O", 0.9867, 0.5132, 0.968], ["O", 0.1592, 0.0587, 0.6997], ["Al", 0.5391, 0.6381, 0.779], ["Al", 0.8865, 0.2171, 0.6629], ["Ca", 0.8841, 0.853, 0.8098], ["O", 0.1904, 0.3613, 0.9658], ["O", 0.8514, 0.051, 0.6494], ["Al", 0.4054, 0.3169, 0.8553], ["O", 0.7693, 0.9856, 0.7972], ["O", 0.4182, 0.9533, 0.8023], ["Ca", 0.6346, 0.6477, 0.8525], ["Ca", 0.7864, 0.8794, 0.616], ["Ca", 0.538, 0.8595, 0.821], ["O", 0.5028, 0.4707, 0.5837], ["Al", 0.6504, 0.6653, 0.9447], ["Ca", 0.3513, 0.5201, 0.8879], ["Ca", 0.563, 0.863, 0.8979], ["O", 0.9212, 0.0067, 0.7466], ["Ca", 0.0475, 0.848, 0.6142], ["O", 0.8055, 0.9866, 0.9025], ["Ca", 0.3051, 0.7864, 0.9415], ["Ca", 0.885, 0.2654, 0.7864], ["Al", 0.1368, 0.6784, 0.6623], ["O", 0.3214, 0.6684, 0.5851], ["O", 0.247, 0.337, 0.8549], ["O", 0.5095, 0.0019, 0.5831], ["Ca", 0.8204, 0.0063, 0.9464], ["O", 0.6467, 0.3196, 0.5854], ["O", 0.5035, 0.4927, 0.758], ["O", 0.4843, 0.1062, 0.6319], ["O", 0.6345, 0.8141, 0.5847], ["O", 0.8568, 0.1596, 0.586], ["Ca", 0.0651, 0.1789, 0.6189], ["O", 0.6751, 0.0643, 0.7504], ["Ca", 0.1234, 0.8311, 0.7176], ["Ca", 0.1714, 0.8201, 0.7986], ["Al", 0.5458, 0.5097, 0.655], ["O", 0.6755, 0.383, 0.784], ["Ca", 0.7887, 0.5169, 0.6111], ["O", 0.427, 0.1638, 0.6828], ["Ca", 0.1281, 0.4988, 0.6105], ["O", 0.1632, 0.8343, 0.9658], ["Al", 0.0406, 0.4006, 0.7116], ["O", 0.3762, 0.1954, 0.759], ["O", 0.9227, 0.2261, 0.6981], ["O", 0.9806, 0.639, 0.6431], ["O", 0.8449, 0.6992, 0.5857], ["O", 0.7365, 0.2464, 0.6668], ["O", 0.4979, 0.5129, 0.9659], ["O", 0.1216, 0.3278, 0.7845], ["Al", 0.6768, 0.4888, 0.8115], ["Ca", 0.3921, 0.1461, 0.8072], ["O", 0.0705, 0.9551, 0.8951], ["O", 0.0032, 0.9976, 0.5873], ["Ca", 0.3606, 0.8683, 0.6134], ["O", 0.842, 0.1922, 0.9665], ["O", 0.8529, 0.8521, 0.8566], ["O", 0.6716, 0.8092, 0.967], ["O", 0.1813, 0.3423, 0.5864], ["Al", 0.7561, 0.9635, 0.7616], ["Ca", 0.1556, 0.0009, 0.9399], ["Ca", 0.4427, 0.8843, 0.7617], ["O", 0.1964, 0.7488, 0.754], ["Ca", 0.6479, 0.6275, 0.7222], ["O", 0.4057, 0.9481, 0.9078], ["O", 0.8821, 0.6909, 0.7151], ["O", 0.627, 0.4018, 0.6487], ["Ca", 0.8879, 0.5626, 0.7546], ["O", 0.7724, 0.7134, 0.9133], ["O", 0.0654, 0.549, 0.69], ["Al", 0.878, 0.8762, 0.8925], ["O", 0.7826, 0.5257, 0.842], ["O", 0.6555, 0.6479, 0.8055], ["O", 0.4996, 0.9831, 0.9663], ["Ca", 0.1008, 0.0843, 0.8524], ["O", 0.9667, 0.4972, 0.5851], ["O", 0.3932, 0.6541, 0.7914], ["Ca", 0.2055, 0.4626, 0.8213], ["O", 0.1905, 0.8496, 0.5848], ["Ca", 0.9408, 0.0219, 0.7015], ["Ca", 0.7196, 0.2223, 0.7194], ["Ca", 0.2448, 0.9069, 0.8736], ["O", 0.498, 0.6485, 0.9251], ["O", 0.1855, 0.0631, 0.6387], ["O", 0.346, 0.1605, 0.9646], ["Ca", 0.1361, 0.143, 0.769], ["O", 0.2095, 0.4145, 0.7164], ["O", 0.4994, 0.5116, 0.6886], ["O", 0.2704, 0.6647, 0.644], ["Ca", 0.6842, 0.1602, 0.6077], ["O", 0.5196, 0.4403, 0.8798], ["O", 0.6473, 0.3889, 0.7282], ["Ca", 0.5283, 0.1579, 0.9404], ["O", 0.4831, 0.7289, 0.8605], ["O", 0.798, 0.6364, 0.9654], ["O", 0.9521, 0.4006, 0.7417], ["Ca", 0.4151, 0.2654, 0.6109], ["O", 0.2211, 0.5173, 0.922], ["O", 0.3321, 0.128, 0.8544], ["O", 0.6614, 0.672, 0.6387], ["O", 0.9245, 0.6588, 0.7975], ["O", 0.3395, 0.6569, 0.9699], ["O", 0.9839, 0.4394, 0.8179], ["Al", 0.5636, 0.2188, 0.659], ["Ca", 0.3618, 0.288, 0.7119], ["Al", 0.3422, 0.5255, 0.9489], ["O", 0.0436, 0.3433, 0.6462], ["Al", 0.5473, 0.3521, 0.7585], ["O", 0.3772, 0.4225, 0.6381], ["Ca", 0.8344, 0.53, 0.6799], ["Al", 0.9583, 0.5823, 0.8277], ["Ca", 0.2653, 0.4822, 0.6702], ["Ca", 0.007, 0.3681, 0.9382], ["Al", 0.2469, 0.0377, 0.6702]]}, "definitions": "The barrier for holes is the channel's valence edge less the insulator's, and that for electrons is the insulator's conduction edge less the channel's. By our own rule, the glass's valence edge passes over one filled level for every 20 anions, which in oxides usually puts it 0.2 to 0.7 eV under the highest, and with nitrogen can put it further. Its conduction edge passes over up to as many empty levels that are spread over fewer than ten atoms.", "run_times": ["r²SCAN and HSE06 on the channel's crystal (8 atoms): 8 s on 16 vCPUs (Intel Xeon).", "melt, quench and vibrations of the glass with PET-MAD, 6 runs (116 atoms): 1,738 to 2,181 s each on 4 vCPUs (AMD EPYC, Intel Xeon).", "r²SCAN relaxation of the glass in the DFT code, 6 runs (116 atoms): 203 to 557 s each on 16 vCPUs (Intel Xeon).", "levels of the glass in the DFT code, once with HSE06 and twice with dielectric-dependent PBE0, 6 runs (116 atoms): 279 to 440 s each on 16 vCPUs (AMD EPYC, Intel Xeon).", "melt and quench of the insulator on the channel with PET-MAD, 10 runs (294 atoms): 1,070 to 1,887 s each on 16 vCPUs (AMD EPYC, Intel Xeon).", "r²SCAN relaxation of the stack in the DFT code, 10 runs (390 atoms): 226 to 689 s each on 16 vCPUs (AMD EPYC, Intel Xeon)."]}